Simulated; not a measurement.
{"formula": "MgZrCuZn", "space_group": "F-43m", "property": "optical response and colour of a metal", "method": {"name": "r²SCAN", "program": "dft", "known_error": "In our tests on 21 metals, its reflectance near 633 nm missed the measured one by 4 percentage points in the median, but by 19 to 28 in copper, TiN and AuAl₂, and in an earlier test by 38 in VN."}, "notes": ["The spectrum is that of independent particles, without local fields or spin–orbit coupling. The free electrons' damping isn't calculated, but taken as 0.1 eV. The transitions between bands are smeared by 0.1 eV, and their lifetimes, which would smooth peaks and dips, are left out.", "A reflectance is a flat surface's at normal incidence, and the colour is that of its mirror reflection in daylight. They and ε are means over polarisations. The film is free-standing and has that mean ε, and the sunlight is AM1.5G. The sphere is far smaller than the wavelength, and a value for a range is a mean over photon energy. The dip is the lowest clear local minimum from 390 to 750 nm, and its place is only rough.", "r²SCAN puts the filled d bands of Cu too high, so any transitions from them begin too low, in a true metal by some tenths of an eV.", "The lowest plasmon is taken as the first energy at which ε₁ rises through zero with an ε₂ under 2, or under 5 if that zero is sharp. The strongest peak of energy loss can lie far higher. Over 8 eV ε₁ often grazes zero, so the plasmon can be many eV wide, and another zero could have counted. Its energy hasn't been tested against measurement."], "values": {"unscreened_plasma_energy_of_free_electrons_eV": 5.08, "lowest_plasmon_eV": 13.8, "interband_onset_eV": 0.36, "reflectance_percent": {"450 nm": 54, "550 nm": 49, "633 nm": 52, "650 nm": 54}, "permittivity_at_633_nm": {"ε1": -1.9, "ε2": 16}, "dip_in_reflectance": {"wavelength_nm": 520, "reflectance_percent": 47}, "interband_ε2": {"0.5 eV": 3.3, "0.75 eV": 11, "1 eV": 22, "1.25 eV": 30, "1.5 eV": 24, "2 eV": 15, "3 eV": 8.8, "5 eV": 12}, "plasmonic_quality_−ε1/ε2_at_633_nm": 0.12, "colour_CIELAB": {"L*": 76, "a*": 4, "b*": -3, "C*": 5}, "sunlight_absorbed_by_an_opaque_piece_percent": 44, "daylight_through_a_10_nm_film_percent": 29, "absorption_of_a_small_sphere_in_water_um2_per_um3": {"400 to 700 nm": 20, "700 to 1350 nm": 5.6}, "mean_interband_ε2_from_800_to_2500_nm": 20}, "structure": {"cell": {"a": 6.435}, "sites": [["Mg", "4a", 0, 0, 0], ["Zr", "4b", 0.5, 0.5, 0.5], ["Cu", "4c", 0.25, 0.25, 0.25], ["Zn", "4d", 0.75, 0.75, 0.75]], "relaxed_in": "r²SCAN", "starting_structure": "a calculated one from the Alexandria database"}, "ground_state": {"method": "r²SCAN", "program": "dft", "energy_above_hull_meV_per_atom": 10, "magnetic_order": "none"}, "notes_on_the_results": {"notes": ["The mean ε₁ first rises through zero at 0.87 eV, but with an ε₂ of 20 that is too damped to count as a plasmon. The lowest zero that is sharp, or has little loss, is the plasmon at 13.80 eV.", "Up to 8 eV, the mean ε₂ of the transitions between bands has local peaks of 30 at 1.3 eV and 15 at 4.6 eV. It first reaches 1 at 0.36 eV. A clear window, in which it stays under 1 just above the plasmon, is looked for only where the plasmon lies under 5 eV.", "Between 0.5 and 5 eV, a small sphere of it in water absorbs with its most prominent peak at 3.16 eV, where its cross-section for each volume is 46 μm² per μm³ and ε is −1.4 + 6.7i. The sphere's plasmon needs ε₁ near −3.5 and a small ε₂."]}, "run_times": {"this_property": ["r²SCAN single point with independent-particle optics (4 atoms, 1,024 k-points, 53 bands, k·p interpolation between the k-points): 17 s on 4 vCPUs (AMD EPYC)."]}}